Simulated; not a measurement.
{"formula": "FeNiRhIr", "space_group": "Pmm2", "property": "Bader charges", "method": {"name": "r²SCAN, with Bader's analysis of the density", "program": "our DFT code", "known_error": "In our tests on over 100 crystals, our DFT code's and VASP's mean charges of an element differed by 0.01 e in the median, and by about 0.3 e at most, in perchlorates, where our DFT code's match a calculation with all the electrons."}, "notes": ["A Bader charge is not an oxidation state: in a salt it's usually smaller, and in an alloy it also counts how the atoms share the space.", "Our own script averages the atoms' charges, and gives any maximum of the density on a bond between two like atoms of a non-metal or metalloid to those atoms.", "Electrons between the atoms, as in an electride, count as an atom's unless the density has a maximum there.", "The values leave out spin–orbit coupling.", "The remaining notes are on the crystal's structure and ground state.", "r²SCAN puts the magnetic metals Cr, Fe and Co too low in energy beside many of their compounds, so one that has been made can seem unstable, most of all where that element is among its competing phases.", "r²SCAN can give a metal moments that are too large, or that the real one lacks, and can choose the wrong order."], "structure": {"cell": {"a": 2.728, "b": 3.462, "c": 5.408}, "sites": [["Fe", "1a", 0, 0, 0], ["Ni", "1a", 0, 0, 0.4968], ["Rh", "1d", 0.5, 0.5, 0.7455], ["Ir", "1d", 0.5, 0.5, 0.2504]], "relaxed_in": "r²SCAN", "starting_structure": "a calculated one from the Alexandria database"}, "values": {"mean_charges_e": {"Fe": 0.71, "Ni": 0.25, "Rh": -0.37, "Ir": -0.59}, "mean_basin_volumes_Å3": {"Fe": 9.6, "Ni": 10.1, "Rh": 14.9, "Ir": 16.5}}, "ground_state": {"method": "r²SCAN", "program": "our DFT code", "energy_above_hull_meV_per_atom": 54, "magnetic_order": "antiferromagnetic"}, "run_times": {"this_property": ["Our DFT code, r²SCAN single point with Bader charges (8 atoms, 882 k-points, spin-polarised): 51 s on 16 vCPUs (AMD EPYC)."]}}